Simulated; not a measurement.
{"material": "amorphous SiO₂/largely crystalline HfO₂ with an oxide layer of 50% Ba and 50% P", "family": "dipole layers between amorphous silica and largely crystalline hafnia", "design": {"dopant": "P", "codopant": "Ba", "share": 50}, "added_cations_1e14_per_cm2": {"Ba": 3.63, "P": 3.63}, "method": "Learned potentials made this structure. NEP89 quenched the two films, and PET-MAD relaxed them, and then, with every mass set to 25 u, melted the middle of the stack at 5000 K, held it at 3200 K for 4.5 ps, cooled it to 1400 K in 9 ps and then to 100 K, and relaxed it. r²SCAN at 500 eV (PAW, Γ point, dipole correction) then relaxed it for up to 12 steps, towards 0.12 eV/Å. Atoms tagged 0 stayed where the potentials put them, and those tagged 2 moved as one body. The undoped stacks' and crystalline oxides' values were calculated beforehand in the DFT code, with the same PAW files. A threshold shift is the vacuum step of a blank, which is the same stack with a layer of HfO₂, less this stack's. In trials with P alone, no chain of bonds joined the silica to the hafnia in 3 of 16 cells. The shift of such a cell is that of two separate faces with the oxide between them, and not of a bonded gate stack.", "check_against_measurements": "This method missed its check: for six elements, differences between mean shifts were 0.32 V off, where 0.25 was allowed and predicting no change gives 0.44. That supports a large change's direction, and not its size. The other quantities are unchecked. No measured shift was compared for Ba. No measured shift was compared for P.", "limits": "There is no silicon channel, gate metal or fixed charge, and the layer was put at the interface by hand. The potentials have no explicit long-range electrostatics. PET-MAD's energies favour large dipoles more than r²SCAN's do, so it probably exaggerates differences between layers. The slab's free faces can set its gap. The melt's height is fixed by an assumed volume for each oxide, which the added thickness mostly repeats.", "note": "This is one small glass. Its step scatters from glass to glass by 0.6 to 1.2 V, depending on the layer, so only the mean of many is a prediction. A state's shares are as the DFT code divides it among the atoms, and another division would give other shares.", "zero_of_the_shifts": "The blank only adds HfO₂ to HfO₂, which should shift nothing, yet its vacuum step lies 0.26 ± 0.05 V from that of the stack with no layer, for an unknown cause. So the zero of these shifts is unsure by about that much, and those from the blank were mostly more negative than the measured ones.", "threshold_shift_of_all_cells_V": {"mean": -0.84, "standard_error": 0.082, "cells": 128, "mean_from_the_stack_with_no_layer": -0.575}, "r2SCAN": {"vacuum_step_hafnia_less_silica_eV": -1.384, "slab_gap_eV": 3.762, "highest_filled_state_shares": {"Si": 0.04, "O": 0.93, "Hf": 0.0, "Ba": 0.03, "P": 0.01}, "lowest_empty_state_shares": {"Si": 0.0, "O": 0.42, "Hf": 0.57, "Ba": 0.0, "P": 0.01}, "threshold_shift_V": -0.156, "largest_force_left_eV_per_angstrom": 0.215, "dopants": {"Ba": {"effective_coordination_number": 5.32, "oxygen_bond_angstrom": 2.715, "share_of_its_oxygens_on_Si": 0.39, "share_of_its_oxygens_on_Hf": 0.39}, "P": {"effective_coordination_number": 3.92, "oxygen_bond_angstrom": 1.544, "share_of_its_oxygens_on_Si": 0.0, "share_of_its_oxygens_on_Hf": 0.69}}, "Si_O_Si_bridges": 46, "oxygens_on_one_Si": 4, "O_O_bonds": 0}, "structure_from_the_learned_potentials": {"cell_angstrom": [10.5, 10.5, 31.0], "elements": "Si O Si O O O O Si Si Si O Si Si O O O O O Si O O O Si Si O O Si O O Si Si O Si O O O O O Si O O Si O O O O O Si Si O O O O Si Si O O O O O O Si Si O O O O Si O Si O O O Hf Hf O Hf Hf O Hf Hf O O O O O O O O O Hf Hf Hf O O O O O O O Hf Hf Hf Hf O O O O Hf O O O Hf O O Hf O O O O O Hf O O O O O Hf O O O O Hf O Hf Hf Hf Hf O O O O O Hf Ba O O Ba Ba P O P O P P O O O O O O O O Ba O O", "tags": "1111100100001101100111010101011000010011100001010010110000011100101110112221112112112111112221111212111212121111121222121121221211121111121112211111111111111111111111", "positions_angstrom": [[6.318, 6.877, 9.943], [9.961, 9.392, 12.802], [1.753, 4.427, 10.915], [3.464, 1.468, 12.478], [7.21, 0.377, 10.152], [4.228, 0.771, 6.367], [3.615, 0.023, 8.722], [10.056, 6.224, 10.46], [8.544, 1.323, 6.483], [1.654, 8.799, 6.987], [7.317, 7.693, 6.464], [6.32, 3.353, 6.519], [7.67, 4.578, 11.242], [7.188, 3.321, 10.365], [10.498, 6.438, 8.908], [6.741, 5.916, 11.185], [9.115, 4.92, 10.637], [3.289, 8.769, 6.818], [4.272, 9.977, 7.336], [6.545, 8.432, 10.113], [0.946, 0.767, 12.649], [8.679, 7.284, 13.81], [1.027, 1.058, 6.198], [5.852, 3.045, 9.522], [3.034, 5.487, 8.384], [4.885, 2.077, 10.37], [7.544, 6.204, 7.107], [9.343, 7.488, 11.147], [8.376, 9.32, 8.347], [4.939, 1.344, 11.824], [6.738, 3.119, 13.684], [3.107, 3.1, 7.493], [0.102, 6.146, 7.328], [7.594, 2.522, 5.934], [7.888, 10.376, 6.067], [9.012, 1.521, 12.575], [9.104, 5.886, 6.8], [1.35, 9.315, 8.529], [2.023, 1.596, 11.804], [9.745, 0.103, 10.384], [0.866, 5.718, 11.3], [2.081, 4.222, 8.028], [1.308, 1.248, 7.804], [0.946, 4.78, 7.021], [2.177, 1.953, 5.42], [1.547, 3.171, 11.926], [8.712, 1.345, 8.127], [6.616, 9.684, 11.094], [7.343, 9.203, 7.067], [6.665, 4.953, 6.526], [6.049, 1.984, 12.77], [1.139, 9.95, 5.94], [5.219, 10.258, 11.65], [4.006, 5.483, 9.651], [8.544, 0.18, 9.251], [5.803, 9.532, 7.459], [6.145, 2.661, 7.997], [0.892, 7.412, 6.679], [7.179, 6.339, 8.686], [7.763, 4.091, 12.787], [1.408, 3.809, 9.451], [9.903, 0.366, 12.037], [2.012, 0.276, 8.915], [4.918, 3.121, 5.682], [3.273, 4.948, 10.989], [10.025, 1.533, 5.838], [1.913, 1.006, 10.323], [8.836, 8.205, 12.561], [5.185, 4.479, 9.333], [3.613, 2.255, 6.193], [4.698, 6.906, 9.797], [7.531, 9.158, 12.296], [2.03, 9.644, 23.731], [9.036, 7.972, 24.861], [0.296, 5.536, 23.253], [0.084, 9.086, 21.16], [9.053, 2.569, 22.618], [0.6, 6.027, 19.241], [9.045, 4.546, 23.758], [5.653, 3.174, 18.899], [5.37, 8.08, 21.068], [7.286, 6.728, 24.989], [5.519, 1.851, 20.607], [7.122, 0.983, 22.422], [5.534, 1.58, 24.436], [4.031, 1.533, 18.421], [8.965, 6.754, 19.256], [4.19, 4.34, 18.013], [0.321, 6.476, 21.253], [5.441, 9.86, 19.913], [3.777, 0.245, 24.268], [7.278, 0.244, 24.28], [5.533, 7.981, 24.855], [3.743, 9.089, 21.594], [3.752, 3.608, 22.337], [8.552, 0.269, 16.719], [0.098, 1.468, 18.73], [3.788, 9.167, 25.571], [7.314, 8.799, 21.304], [9.036, 1.576, 24.451], [0.456, 0.608, 20.45], [0.649, 3.175, 18.119], [3.756, 0.5, 20.464], [3.796, 5.539, 23.251], [5.074, 7.103, 19.375], [2.035, 1.58, 24.433], [3.641, 6.455, 21.425], [2.025, 7.074, 23.054], [4.69, 4.472, 15.978], [3.832, 1.084, 22.433], [9.017, 1.414, 20.871], [7.225, 4.824, 18.884], [2.017, 2.657, 22.662], [5.546, 4.553, 23.748], [1.767, 4.472, 19.464], [0.275, 0.242, 24.278], [5.526, 7.073, 23.049], [3.786, 6.726, 24.992], [6.377, 3.484, 16.935], [0.282, 9.162, 25.58], [0.398, 5.753, 14.85], [7.218, 0.498, 20.347], [7.275, 9.165, 25.58], [2.185, 7.194, 19.377], [2.045, 4.55, 23.75], [0.286, 6.722, 24.998], [7.327, 3.564, 22.255], [7.301, 5.537, 23.251], [9.566, 4.46, 19.682], [2.101, 9.897, 19.942], [5.623, 4.099, 14.257], [5.535, 9.645, 23.719], [7.94, 2.23, 16.806], [2.081, 1.848, 20.709], [3.8, 5.532, 19.59], [9.03, 7.871, 21.158], [5.53, 2.655, 22.624], [2.032, 7.976, 24.86], [0.261, 3.637, 22.222], [9.609, 3.28, 16.827], [0.384, 1.094, 22.487], [9.039, 7.069, 23.053], [9.03, 9.64, 23.734], [2.022, 8.115, 21.188], [7.946, 6.422, 15.982], [2.658, 4.93, 15.634], [7.126, 8.745, 17.196], [10.15, 3.361, 13.919], [0.687, 9.436, 15.282], [1.493, 5.912, 15.875], [9.635, 8.57, 17.136], [8.31, 5.365, 19.738], [7.837, 5.889, 21.144], [3.348, 1.507, 16.969], [8.438, 9.439, 17.546], [7.2, 1.747, 18.693], [2.01, 7.342, 16.062], [2.954, 0.082, 16.607], [5.363, 6.265, 16.155], [7.716, 2.51, 14.824], [5.147, 4.4, 20.399], [2.042, 2.38, 17.025], [8.502, 9.758, 19.087], [4.526, 8.421, 17.194], [0.784, 5.478, 17.271], [4.253, 2.202, 15.985]]}, "structure_after_r2SCAN": {"cell_angstrom": [10.5, 10.5, 31.0], "elements": "Si O Si O O O O Si Si Si O Si Si O O O O O Si O O O Si Si O O Si O O Si Si O Si O O O O O Si O O Si O O O O O Si Si O O O O Si Si O O O O O O Si Si O O O O Si O Si O O O Hf Hf O Hf Hf O Hf Hf O O O O O O O O O Hf Hf Hf O O O O O O O Hf Hf Hf Hf O O O O Hf O O O Hf O O Hf O O O O O Hf O O O O O Hf O O O O Hf O Hf Hf Hf Hf O O O O O Hf Ba O O Ba Ba P O P O P P O O O O O O O O Ba O O", "tags": "1111100100001101100111010101011000010011100001010010110000011100101110112221112112112111112221111212111212121111121222121121221211121111121112211111111111111111111111", "positions_angstrom": [[6.326, 6.834, 9.962], [9.947, 9.382, 12.682], [1.729, 4.429, 10.925], [3.454, 1.483, 12.43], [7.189, 0.365, 10.121], [4.228, 0.771, 6.367], [3.615, 0.023, 8.722], [10.035, 6.199, 10.464], [8.544, 1.323, 6.483], [1.654, 8.799, 6.987], [7.317, 7.693, 6.464], [6.32, 3.353, 6.519], [7.682, 4.526, 11.29], [7.17, 3.296, 10.391], [10.498, 6.438, 8.908], [6.763, 5.88, 11.213], [9.116, 4.876, 10.655], [3.289, 8.769, 6.818], [4.272, 9.977, 7.336], [6.567, 8.392, 10.086], [0.913, 0.779, 12.624], [8.594, 7.548, 13.932], [1.027, 1.058, 6.198], [5.849, 3.046, 9.519], [3.034, 5.487, 8.384], [4.857, 2.064, 10.317], [7.544, 6.204, 7.107], [9.262, 7.417, 11.19], [8.376, 9.32, 8.347], [4.901, 1.288, 11.742], [6.662, 2.974, 13.639], [3.107, 3.1, 7.493], [0.102, 6.146, 7.328], [7.594, 2.522, 5.934], [7.888, 10.376, 6.067], [8.97, 1.478, 12.586], [9.104, 5.886, 6.8], [1.35, 9.315, 8.529], [1.994, 1.616, 11.797], [9.753, 0.14, 10.353], [0.875, 5.75, 11.269], [2.081, 4.222, 8.028], [1.308, 1.248, 7.804], [0.946, 4.78, 7.021], [2.177, 1.953, 5.42], [1.504, 3.181, 11.939], [8.712, 1.345, 8.127], [6.567, 9.668, 11.031], [7.343, 9.203, 7.067], [6.665, 4.953, 6.526], [6.074, 1.827, 12.674], [1.139, 9.95, 5.94], [5.132, 10.197, 11.531], [3.994, 5.47, 9.664], [8.544, 0.18, 9.251], [5.803, 9.532, 7.459], [6.145, 2.661, 7.997], [0.892, 7.412, 6.679], [7.179, 6.339, 8.686], [7.72, 4.021, 12.844], [1.409, 3.808, 9.452], [9.892, 0.376, 11.999], [2.012, 0.276, 8.915], [4.918, 3.121, 5.682], [3.264, 4.921, 10.996], [10.025, 1.533, 5.838], [1.906, 1.017, 10.316], [8.773, 8.246, 12.54], [5.187, 4.482, 9.338], [3.613, 2.255, 6.193], [4.704, 6.881, 9.846], [7.468, 9.186, 12.26], [0.92, 9.735, 23.342], [7.926, 8.064, 24.472], [-0.813, 5.627, 22.864], [-1.007, 9.152, 20.981], [7.949, 2.674, 22.278], [-0.321, 6.198, 18.66], [7.935, 4.638, 23.369], [4.802, 3.073, 18.589], [4.237, 8.083, 20.683], [6.176, 6.819, 24.6], [4.471, 1.805, 20.288], [5.984, 1.035, 22.072], [4.424, 1.672, 24.046], [3.097, 1.566, 18.14], [7.957, 6.61, 18.791], [3.492, 4.331, 17.642], [-0.718, 6.606, 20.782], [4.328, 9.856, 19.53], [2.667, 0.336, 23.879], [6.168, 0.336, 23.891], [4.423, 8.072, 24.466], [2.64, 9.15, 21.207], [2.625, 3.701, 21.934], [8.005, 0.024, 16.611], [-1.308, 1.51, 18.371], [2.678, 9.258, 25.182], [6.202, 8.764, 20.945], [7.926, 1.668, 24.062], [-0.798, 0.599, 20.087], [-0.109, 3.073, 18.221], [2.667, 0.493, 20.052], [2.687, 5.63, 22.862], [4.108, 7.091, 18.98], [0.925, 1.672, 24.044], [2.622, 6.499, 21.017], [0.915, 7.165, 22.665], [4.21, 4.306, 15.64], [2.572, 1.183, 21.985], [7.867, 1.453, 20.607], [6.442, 4.487, 18.717], [0.896, 2.748, 22.259], [4.437, 4.644, 23.359], [0.922, 4.688, 19.155], [-0.834, 0.334, 23.889], [4.417, 7.164, 22.66], [2.676, 6.817, 24.603], [5.724, 3.206, 16.699], [-0.828, 9.254, 25.191], [-0.023, 5.613, 14.403], [6.117, 0.391, 20.11], [6.166, 9.257, 25.191], [1.166, 7.381, 19.002], [0.936, 4.642, 23.361], [-0.823, 6.813, 24.609], [6.217, 3.627, 21.918], [6.191, 5.628, 22.862], [8.821, 4.47, 19.435], [0.936, 10.023, 19.626], [5.449, 3.914, 14.092], [4.425, 9.737, 23.33], [7.495, 2.102, 16.878], [0.732, 2.068, 20.047], [2.901, 5.473, 19.226], [7.985, 7.894, 20.67], [4.412, 2.757, 22.208], [0.922, 8.067, 24.471], [-0.854, 3.732, 21.878], [8.951, 3.512, 16.863], [-0.666, 1.183, 22.085], [7.929, 7.161, 22.664], [7.92, 9.731, 23.345], [0.88, 8.198, 20.817], [7.475, 6.082, 15.594], [2.186, 4.827, 15.234], [6.666, 8.442, 16.988], [10.166, 3.051, 14.19], [0.042, 9.3, 15.271], [1.06, 5.872, 15.422], [9.183, 8.386, 17.327], [7.492, 5.241, 19.442], [6.975, 5.856, 20.792], [2.446, 1.473, 16.691], [7.88, 9.216, 17.444], [6.24, 1.483, 18.431], [1.642, 7.286, 15.509], [2.207, 0.013, 16.355], [4.912, 6.08, 15.825], [7.52, 2.351, 14.863], [4.196, 4.331, 20.098], [1.05, 2.205, 16.821], [7.75, 9.584, 19.007], [4.043, 8.302, 16.649], [0.323, 5.64, 16.831], [3.283, 2.224, 15.693]]}, "run_times": ["melt and quench of 2 cells with the learned potential PET-MAD, 64 runs (166 atoms): 2,567 to 7,205 s each on 4 vCPUs (AMD EPYC, Intel Xeon).", "r²SCAN relaxation, 128 runs (166 atoms): 124 to 1,775 s each on 16 vCPUs (AMD EPYC, Intel Xeon).", "HSE06 single point, 4 runs (166 atoms): 391 to 830 s each on 16 vCPUs (AMD EPYC)."]}